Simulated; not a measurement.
{"formula": "NaLi2AsSe4", "space_group": "I-42m", "property": "Bader charges", "method": {"name": "r²SCAN+rVV10, with Bader's analysis of the density", "program": "our DFT code", "known_error": "In our tests on over 100 crystals, our DFT code's and VASP's mean charges of an element differed by 0.01 e in the median, and by about 0.3 e at most, in perchlorates, where our DFT code's match a calculation with all the electrons."}, "notes": ["A Bader charge is not an oxidation state: in a salt it's usually smaller, and in an alloy it also counts how the atoms share the space.", "Our own script averages the atoms' charges, and gives any maximum of the density on a bond between two like atoms of a non-metal or metalloid to those atoms.", "The remaining notes are on the crystal's structure and ground state.", "The gap in r²SCAN+rVV10 is typically 20 to 30% too narrow, by our tests."], "values": {"mean_charges_e": {"Na": 0.88, "Li": 0.88, "As": 0.68, "Se": -0.83}, "mean_basin_volumes_Å3": {"Na": 10.7, "Li": 3.9, "As": 17.1, "Se": 38.6}}, "structure": {"cell": {"a": 6.686, "c": 8.504}, "sites": [["Na", "2a", 0, 0, 0], ["Li", "4d", 0, 0.5, 0.25], ["As", "2b", 0, 0, 0.5], ["Se", "8i", 0.2039, 0.2039, 0.3472]], "relaxed_in": "r²SCAN+rVV10", "starting_structure": "a calculated one from the Alexandria database"}, "ground_state": {"method": "r²SCAN+rVV10", "program": "our DFT code", "energy_above_hull_meV_per_atom": 9, "magnetic_order": "none"}, "run_times": {"this_property": ["Our DFT code, r²SCAN+rVV10 single point with Bader charges (8 atoms, 192 k-points): 32 s on 4 vCPUs (Intel Xeon)."]}}